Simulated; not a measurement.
{"formula": "Ba2Ag2TeSe2", "space_group": "C2/m", "property": "electric field gradients and quadrupole couplings", "method": {"name": "r²SCAN+rVV10", "program": "dft", "known_error": "In our tests on 74 crystals, 83 quadrupole couplings of various elements lay typically 10% from the measured ones, and within 25% four times in five, though small ones can be far off."}, "notes": ["The gradients are for atoms at rest. Vzz is the tensor's principal value of largest size. A coupling is the size of eQVzz/h, for the isotope's tabulated quadrupole moment Q (Stone, IAEA, INDC(NDS)-0833, 2021).", "Spin–orbit coupling is left out, which can move the gradients at and beside Te. In our tests it moved some heavy elements' by next to nothing, and Bi's in Bi₂Se₃ by over half.", "The remaining notes are on the crystal's structure and ground state.", "r²SCAN+rVV10 puts Cu's and Ag's filled d levels too high, so such a compound's gap is typically 0.6 to 1.1 eV too narrow, and can close.", "With spin–orbit coupling a gap in r²SCAN+rVV10 is usually too narrow, so it needn't be nearer the real one than the gap without."], "caution": "Some of these results are doubtful; see the notes after them.", "structure": {"cell": {"a": 15.677, "b": 4.638, "c": 6.456, "beta": 109.03}, "sites": [["Ag", "4i", 0.0894, 0, 0.6792], ["Ba", "4i", 0.3338, 0, 0.8123], ["Te", "2a", 0, 0, 0], ["Se", "4i", 0.3255, 0, 0.3102]], "relaxed_in": "r²SCAN+rVV10", "starting_structure": "a calculated one from the Alexandria database"}, "values": {"sites": {"Ag": {"Vzz_1e21_V_per_m2": 12.4, "asymmetry": 0.49}, "Ba": {"Vzz_1e21_V_per_m2": -3.81, "asymmetry": 0.28, "Vzz_axis": "towards a neighbouring Se", "isotope": "137Ba", "quadrupole_coupling_size_MHz": 21.8, "highest_NQR_line_MHz": 11.0}, "Te": {"Vzz_1e21_V_per_m2": 32.7, "asymmetry": 0.4}, "Se": {"Vzz_1e21_V_per_m2": 13.9, "asymmetry": 0.98}}}, "ground_state": {"method": "r²SCAN+rVV10", "program": "dft", "energy_above_hull_meV_per_atom": 108, "magnetic_order": "none"}, "notes_on_the_results": {"notes": ["Where the asymmetry is near 1, Vzz's sign and axis say little."]}, "run_times": {"this_property": ["r²SCAN+rVV10 single point with electric field gradients (7 atoms, 200 k-points): 24 s on 4 vCPUs (AMD EPYC)."]}}